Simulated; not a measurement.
{"formula": "RhSbO4", "space_group": "P2_1/c", "property": "electric field gradients and quadrupole couplings", "method": {"name": "r²SCAN", "program": "dft", "known_error": "In our tests on 74 crystals, 83 quadrupole couplings of various elements lay typically 10% from the measured ones, and within 25% four times in five, though small ones can be far off."}, "notes": ["The gradients are for atoms at rest. Vzz is the tensor's principal value of largest size. A coupling is the size of eQVzz/h, for the isotope's tabulated quadrupole moment Q (Stone, IAEA, INDC(NDS)-0833, 2021). A site's number counts its element's sites in the structure's order.", "Spin–orbit coupling is left out, which can move the gradients at and beside Sb. In our tests it moved some heavy elements' by next to nothing, and Bi's in Bi₂Se₃ by over half."], "caution": "The crystal's structure or ground state is in some doubt; see the notes after the results.", "values": {"sites": {"Rh": {"Vzz_1e21_V_per_m2": 7.19, "asymmetry": 0.43}, "Sb": {"Vzz_1e21_V_per_m2": -11.8, "asymmetry": 0.12, "Vzz_axis": "towards a neighbouring O", "isotope": "121Sb", "quadrupole_coupling_size_MHz": 155, "highest_NQR_line_MHz": 46.5}, "O1": {"Vzz_1e21_V_per_m2": -15.6, "asymmetry": 0.23, "isotope": "17O", "quadrupole_coupling_size_MHz": 9.67, "highest_NQR_line_MHz": 2.87}, "O2": {"Vzz_1e21_V_per_m2": -13.3, "asymmetry": 0.26, "isotope": "17O", "quadrupole_coupling_size_MHz": 8.2, "highest_NQR_line_MHz": 2.43}}}, "structure": {"cell": {"a": 5.54, "b": 4.66, "c": 5.605, "beta": 111.96}, "sites": [["Rh", "2a", 0, 0, 0], ["Sb", "2d", 0.5, 0, 0.5], ["O", "4e", 0.1591, 0.1875, 0.3533], ["O", "4e", 0.3518, 0.6943, 0.6587]], "relaxed_in": "r²SCAN", "starting_structure": "a calculated one from the Alexandria database"}, "ground_state": {"method": "r²SCAN", "program": "dft", "energy_above_hull_meV_per_atom": 5, "magnetic_order": "none"}, "notes_on_the_results": {"notes": ["Among the atoms of Sb, Vzz lies along 2 different directions.", "By Löwdin's projections, Sb's p orbital along the axis of Vzz holds 0.58 electrons, and the two across it 0.58 each on average. These counts move charge from anions to cations, so they compare only between sites with like neighbours, and to about 0.03 electron. In our tests an imbalance of under 0.2 electron followed the gradient poorly.", "The remaining notes are on the crystal's structure and ground state.", "The crystal lies 5 meV per atom above another structure of this formula, one from the Materials Project in space group I4_1md.", "In our tests on compounds of Rh, Ir, Pd, Pt or Au with oxygen or a halogen, so narrow a gap in r²SCAN was typically 45 to 65% narrower than HSE06's, which may itself be too wide."]}, "run_times": {"this_property": ["r²SCAN single point with electric field gradients (12 atoms, 256 k-points): 12 s on 4 vCPUs (AMD EPYC).", "r²SCAN single point (12 atoms, 256 k-points): 18 s on 4 vCPUs (AMD EPYC).", "Together these used 2.0 vCPU-minutes."]}}